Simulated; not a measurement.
{"formula": "Er4I5", "space_group": "C2/m", "property": "electric field gradients and quadrupole couplings", "method": {"name": "r²SCAN+rVV10", "program": "our DFT code", "known_error": "In our tests on 74 crystals, none a known magnet or with a U, 83 quadrupole couplings lay typically 10% from the measured ones, but small ones can be far off, and in four salts with nearly degenerate d orbitals Fe's Mössbauer splittings were mostly 1.6 to 3 times too large."}, "notes": ["The gradients are for atoms at rest. Vzz is the tensor's principal value of largest size. A coupling is the size of eQVzz/h, for the isotope's tabulated quadrupole moment Q (Stone, IAEA, INDC(NDS)-0833, 2021). A site's number counts its element's sites in the structure's order.", "Spin–orbit coupling is left out, which can move the gradients at and beside I. In our tests it moved some heavy elements' by next to nothing, and Bi's in Bi₂Se₃ by over half.", "In our tests on five metals of lanthanides with 4f in the core, each relaxed in both codes, our DFT code's and VASP's gradients at atoms other than the lanthanide and Pt differed by up to a quarter, and small ones and their asymmetries by more.", "Any hyperfine field from the 4f moments of Er is left out.", "The remaining notes are on the crystal's structure and ground state.", "Er is calculated as trivalent, with its 4f electrons held in the core, so their moment and levels are left out. Its PAW file is pslibrary's, regenerated with an added f projector that was set by agreement with VASP.", "Without a U, r²SCAN+rVV10 can turn an insulating oxide or halide with moments into a metal.", "The ground state's values with spin–orbit coupling are our DFT code's without it, plus the changes that VASP finds in r²SCAN, since our DFT code can't add it with our PAW files that hold 4f electrons in the core.", "r²SCAN+rVV10 can give a metal moments that are too large, or that the real one lacks, and can choose the wrong order."], "caution": "Some of these results are doubtful; see the notes after them.", "structure": {"cell": {"a": 18.385, "b": 3.911, "c": 8.506, "beta": 103.34}, "sites": [["Er", "4i", 0.134, 0, 0.5646], ["Er", "4i", 0.4972, 0, 0.6974], ["I", "2a", 0, 0, 0], ["I", "4i", 0.3233, 0, 0.6785], ["I", "4i", 0.3337, 0, 0.1514]], "relaxed_in": "r²SCAN+rVV10", "starting_structure": "a calculated one from the Materials Project"}, "values": {"sites": {"Er1": {"Vzz_1e21_V_per_m2": null}, "Er2": {"Vzz_1e21_V_per_m2": null}, "I1": {"Vzz_1e21_V_per_m2": -24.2, "asymmetry": 0.96, "Vzz_axis": "at 87° to its shortest bond (to Er)", "isotope": "127I", "quadrupole_coupling_size_MHz": 402, "highest_NQR_line_MHz": 107}, "I2": {"Vzz_1e21_V_per_m2": 13.5, "asymmetry": 0.14, "Vzz_axis": "towards a neighbouring Er", "isotope": "127I", "quadrupole_coupling_size_MHz": 225, "highest_NQR_line_MHz": 67.1}, "I3": {"Vzz_1e21_V_per_m2": 6.38, "asymmetry": 0.81, "Vzz_axis": "at 48° to its shortest bond (to Er)", "isotope": "127I", "quadrupole_coupling_size_MHz": 106, "highest_NQR_line_MHz": 29.0}}}, "ground_state": {"method": "r²SCAN+rVV10", "program": "our DFT code", "energy_above_hull_meV_per_atom": 62, "magnetic_order_without_4f_moments": "antiferromagnetic", "kind_of_order_is_decided_in_this_method": false}, "notes_on_the_results": {"notes": ["The run for the nuclei lost most of the crystal's weak moments, so its values aren't those of the magnetic state.", "In 10²¹ V/m², Vzz comes out as −8.77 (asymmetry 0.82) at Er1 and −8.99 (asymmetry 0.23) at Er2. That isn't given as a value, since the 4f electrons are frozen as a round shell, which leaves out their own gradient.", "Where the asymmetry is near 1, Vzz's sign and axis say little.", "The remaining notes are on the crystal's structure and ground state.", "Started from a learned potential's guess instead, DFT relaxes the crystal into another form, with space group C2/m and 36.71 Å³ per atom, which is 10 meV per atom lower.", "Another structure of this formula, one from the Materials Project in space group C2/m too but 10% larger in volume, lies 10 meV per atom below the crystal.", "The magnetic order is undecided, since the lowest states are too close to rank with confidence."]}, "run_times": {"this_property": ["Our DFT code, r²SCAN+rVV10 single point with electric field gradients, 2 runs (18 atoms, spin-polarised): 4.9 min (180 k-points) and 4.9 min (400 k-points) on 16 vCPUs (AMD EPYC).", "Our DFT code, r²SCAN+rVV10 single point, 2 runs (18 atoms, 196 k-points, spin-polarised): 3.9 to 4.5 min each on 16 vCPUs (AMD EPYC).", "Together these used 4.9 vCPU-hours."]}}